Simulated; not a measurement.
{"formula": "AgGaS2", "space_group": "I-42d", "property": "the elastic constants, and the bulk, shear and Young's moduli", "method": {"name": "small strains, starting from the crystal as relaxed in vdW-DF3-opt2", "program": "VASP 6.6.1", "run_in": "vdW-DF3-opt2", "as_run": ["VASP strained the relaxed crystal, in vdW-DF3-opt2."], "in_general": "The cell is strained slightly along each independent direction, its atoms are relaxed, and the elastic constants are read from the stresses, in the ground state's own method and magnetic order. The moduli are Hill's means for a dense polycrystal at 0 K. They say how a perfect crystal gives at first, and nothing of when it yields or breaks. Our DFT code, VASP or ABINIT gives the forces and stresses, and our own scripts fit the constants to them. Outside our DFT code they also relax the atoms, and they correct VASP's stress for its cutoff."}, "notes": ["VASP strained the relaxed crystal, in vdW-DF3-opt2."], "values": {"bulk_modulus_in_GPa": 66, "shear_modulus_in_GPa": 18, "Young's_modulus_in_GPa": 50}, "structure": {"cell": {"a": 5.741, "c": 10.463}, "sites": [["Ag", "4a", 0, 0, 0], ["Ga", "4b", 0, 0, 0.5], ["S", "8d", 0.2844, 0.25, 0.125]], "relaxed_in": "vdW-DF3-opt2", "starting_structure": "a measured one from the Crystallography Open Database"}, "notes_on_the_results": {"notes": ["Elastic constants in GPa (atoms relaxed under strains of about 1%, x along a and y in the plane of a and b): C₁₁ = 86.4, C₁₂ = 59.2, C₁₃ = 57.4, C₃₃ = 75.8, C₄₄ = 20.5, C₆₆ = 32.1.", "A polycrystal, by Hill's mean: bulk modulus 66.1 GPa, shear modulus 18.4 GPa, Young's modulus 50.4 GPa, Poisson's ratio 0.37."]}, "run_times": {"this_calculation": ["The learned potential PET-OMat, finite-difference Hessian to precondition DFT's relaxation, 5 runs (8 atoms): 8 to 11 s each on 4 vCPUs (AMD EPYC), summing to 44 s.", "VASP, vdW-DF3-opt2 relaxation in a fixed cell for the elastic constants, 5 runs (8 atoms, 288 k-points): from 95 s (2 steps) to 12 min (4 steps) on 16 vCPUs (AMD EPYC), summing to 27 min.", "VASP, vdW-DF3-opt2 single point for the elastic constants (8 atoms, 288 k-points): 88 s on 16 vCPUs (Intel Xeon).", "Together these used 7.7 vCPU-hours."]}}